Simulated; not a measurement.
{"formula": "SrPdAuIn2", "space_group": "P4/nmm", "property": "Bader charges", "method": {"name": "r²SCAN, with Bader's analysis of the density", "program": "our DFT code", "known_error": "In our tests on over 100 crystals, our DFT code's and VASP's mean charges of an element differed by 0.01 e in the median, and by about 0.3 e at most, in perchlorates, where our DFT code's match a calculation with all the electrons."}, "notes": ["A Bader charge is not an oxidation state: in a salt it's usually smaller, and in an alloy it also counts how the atoms share the space.", "Our own script averages the atoms' charges, and gives any maximum of the density on a bond between two like atoms of a non-metal or metalloid to those atoms.", "Electrons between the atoms, as in an electride, count as an atom's unless the density has a maximum there.", "The values leave out spin–orbit coupling."], "values": {"mean_charges_e": {"Sr": 1.46, "Pd": -0.81, "Au": -1.27, "In": 0.31}, "mean_basin_volumes_Å3": {"Sr": 20.4, "Pd": 24.4, "Au": 31.2, "In": 22.7}}, "structure": {"origin_choice": 2, "cell": {"a": 4.658, "c": 11.18}, "sites": [["Sr", "2c", 0.25, 0.25, 0.2391], ["Pd", "2a", 0.75, 0.25, 0], ["Au", "2c", 0.25, 0.25, 0.6423], ["In", "2b", 0.75, 0.25, 0.5], ["In", "2c", 0.25, 0.25, 0.8857]], "relaxed_in": "r²SCAN", "starting_structure": "a calculated one from the Open Quantum Materials Database"}, "ground_state": {"method": "r²SCAN", "program": "our DFT code", "energy_above_hull_meV_per_atom": 21, "magnetic_order": "none"}, "run_times": {"this_property": ["Our DFT code, r²SCAN single point with Bader charges (10 atoms, 384 k-points): 29 s on 4 vCPUs (AMD EPYC)."]}}